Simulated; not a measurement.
{"material": "I4/mmm WSi₂(101) on R-3m PtCoO₂(01-12)", "family": "joints between two conductors", "design": {"substrate": "PtCoO2", "film": "WSi2", "fit": 1}, "method": "One abrupt interface between two stoichiometric slabs in vacuum, at 0 K, with the film strained to the substrate. Indices are on the axes of each space group's standard setting. Each crystal was relaxed beforehand in r²SCAN+rVV10 in VASP. The learned potential PET-MAD ranked its faces and endings, and with D3 chose the arrangement, and but for magnetic metals and some other magnets set the film's thinning and inner displacements and each slab's far face, which DFT holds as they are. r²SCAN+rVV10 in our DFT code (PAW, 480 eV, dipole correction) relaxed up to 6 Å on each side of the interface, and the same atoms of each slab alone, for up to three pairs of endings. The values are those of the pair with the highest work of separation less the cost of its two cuts, which is the potential's less what the bare slabs gain in DFT.", "check_against_measurements": {"summary": "The works were compared with published values for 30 pairs. The 6 pairs of solid elements, whose values rest on estimated surface energies, were 0.27 J/m² off (root mean square), but the 24 of a metal on a carbide, nitride or boride, mostly measured as liquid drops and then raised by 28% (the median by which the solid metals' calculated surface energies exceed their liquids' measured surface tensions), were 1.3 J/m² too high on average, and their differences hardly beat predicting none (1.15 against 1.26 J/m²). The work functions of 41 faces, nearly all of elements, were 0.31 eV off, and 0.11 eV too low on average. Works between other compounds, and the distance, are unchecked. About a fifth of the library was added after this comparison: most of its magnets, ordered alloys and semimetals, every crystal of over 24 atoms, and those with Pr, Nd or a noble gas.", "properties": {"work of separation": {"bar": "missed, with an error in a change of 1.18 J/m², against a bar of 0.45 and 1.44 for predicting no change", "least_change_taken_as_resolved": "1.45 J/m²"}, "contact potential": {"bar": "missed, with an error in a change of 0.41 eV, against a bar of 0.30 and 0.82 for predicting no change", "least_change_taken_as_resolved": "0.45 eV"}}}, "warnings": ["Nothing tests how far the two crystals would react in time, or whether this interface could be grown. Other faces, endings or oxygen contents can give very different values."], "substrate": {"formula": "PtCoO2", "space_group": "R-3m", "lattice_lengths_A": [2.815, 2.815, 17.819], "face": "(01-12)", "cells_in_the_ending": 1, "outer_planes_before_relaxing": "O, PtCo at 0.5 Å, O at 1.1 Å, O at 2.4 Å", "on_the_relaxed_bare_face": "each element's outermost atom lies at a depth of 0.0 Å for O, 0.5 Å for Co and 0.6 Å for Pt", "bare_work_function_eV": 5.08}, "film": {"formula": "WSi2", "space_group": "I4/mmm", "lattice_lengths_A": [3.204, 3.204, 7.795], "face": "(101)", "cells_in_the_ending": 1, "outer_planes_before_relaxing": "Si, W at 1.0 Å, Si at 2.0 Å, Si at 3.0 Å", "on_the_relaxed_bare_face": "each element's outermost atom lies at a depth of 0.0 Å for Si and 1.0 Å for W", "note": "The lattice lengths are the unstrained crystal's, and the bare levels the strained film's.", "bare_work_function_eV": 5.14}, "fit": "4 cells of WSi₂(101) on 3 of PtCoO₂(01-12), with [010] along [01-1-1], in 52.0 Å² and 108 atoms; the film is strained by +0.2% and −3.9% in the plane and +1.2% along its normal", "values": {"work_of_separation_J_per_m2": 2.39, "shortest_distance_across_A": 1.71, "contact_potential_eV": 0.06}, "standard_errors": {}, "definitions": {"work_of_separation_J_per_m2": "The energy to part the interface into two relaxed slabs, with the film still strained.", "shortest_distance_across_A": "The shortest distance between an atom of the substrate and one of the film.", "contact_potential_eV": "The film's work function less the substrate's, on the bare faces that join."}, "search": ["the learned potential PET-MAD, with D3's dispersion, relaxed 32 placings, and has a work of separation of 2.83 J/m² for this one", "PtCoO₂ ends, before relaxing and in one cell of its face, in O, PtCo at 0.5 Å, O at 1.1 Å, O at 2.4 Å", "WSi₂ ends, before relaxing and in one cell of its face, in Si, W at 1.0 Å, Si at 2.0 Å, Si at 3.0 Å"], "other_endings": [], "bonding": "shortest distance across 1.71 Å (Si–O, the film's atom first); contacts within 1.17 times their covalent radii and 0.7 Å of both atoms' shortest: Si–O 3.8 per nm² at 1.71–1.81 Å, Si–Co 3.8 per nm² at 2.20–2.43 Å, W–O 1.9 per nm² at 2.26 Å, Si–Pt 5.8 per nm² at 2.28–2.72 Å, W–Co 1.9 per nm² at 2.95 Å", "structure": {"cell_A": [[0.0, 6.158, 0.0], [-8.446, 0.0, 0.0], [0.0, 0.0, 35.84]], "symbols": "O Co Pt O O Co Pt O O Co Pt O O Co Pt O O Co Pt O O Co Pt O O Co Pt O O Co Pt O O Co Pt O O Co Pt O O Co Pt O O Co Pt O O Co Pt O O Co Pt O O Co Pt O Si W Si Si W Si Si W Si Si W Si Si W Si Si W Si Si W Si Si W Si Si W Si Si W Si Si W Si Si W Si Si W Si Si W Si Si W Si Si W Si", "substrate_atoms": 60, "positions_from_the_learned_potential_A": [[-4.22, 2.41, 6.61], [-5.63, 3.49, 7.12], [-4.22, 0.53, 7.17], [-4.22, 4.72, 7.58], [-5.63, 3.09, 8.93], [-4.22, 4.24, 9.43], [-5.63, 1.15, 9.47], [-5.63, 5.38, 9.97], [-4.22, 3.73, 11.26], [-5.63, 4.87, 11.78], [-4.22, 1.79, 11.78], [-4.22, 6.02, 12.31], [-5.63, 4.37, 13.6], [-4.21, 5.51, 14.12], [-5.63, 2.43, 14.11], [-5.62, 0.5, 14.62], [-4.19, 4.94, 15.94], [-5.55, 6.07, 16.49], [-4.22, 3.04, 16.58], [-4.19, 1.09, 17.16], [-1.41, 2.41, 6.61], [-2.81, 3.49, 7.12], [-1.41, 0.53, 7.17], [-1.41, 4.72, 7.58], [-2.81, 3.09, 8.93], [-1.41, 4.24, 9.43], [-2.82, 1.15, 9.47], [-2.81, 5.38, 9.97], [-1.41, 3.73, 11.26], [-2.82, 4.87, 11.78], [-1.41, 1.79, 11.78], [-1.41, 6.02, 12.3], [-2.8, 4.37, 13.6], [-1.4, 5.54, 14.11], [-2.82, 2.44, 14.12], [-2.83, 0.52, 14.64], [-1.37, 5.05, 15.93], [-2.82, 6.07, 16.54], [-1.43, 3.15, 16.46], [-1.48, 1.17, 16.92], [-7.04, 2.41, 6.61], [-8.44, 3.49, 7.12], [-7.04, 0.53, 7.17], [-7.04, 4.72, 7.58], [-8.45, 3.09, 8.93], [-7.04, 4.24, 9.43], [-0.0, 1.15, 9.47], [-8.45, 5.38, 9.97], [-7.04, 3.73, 11.26], [0.0, 4.87, 11.78], [-7.04, 1.79, 11.78], [-7.04, 6.02, 12.31], [-8.44, 4.38, 13.6], [-7.04, 5.52, 14.13], [-8.44, 2.44, 14.1], [-8.43, 0.52, 14.64], [-7.05, 5.01, 15.98], [-8.43, 0.01, 16.57], [-7.09, 3.06, 16.46], [-6.94, 1.09, 17.02], [-3.08, 4.82, 29.23], [-0.66, 4.82, 28.22], [-2.47, 3.28, 27.32], [-4.28, 4.83, 26.31], [-1.86, 4.83, 25.28], [-3.67, 3.28, 24.31], [-1.28, 3.28, 23.32], [-3.09, 4.82, 22.32], [-0.67, 4.8, 21.35], [-2.5, 3.31, 20.29], [-0.07, 0.14, 19.51], [-1.83, 4.83, 18.37], [-7.3, 3.28, 29.23], [-4.89, 3.28, 28.22], [-6.7, 1.74, 27.32], [-0.05, 3.29, 26.31], [-6.08, 3.29, 25.28], [-7.89, 1.75, 24.31], [-5.49, 1.74, 23.31], [-7.3, 3.29, 22.33], [-4.87, 3.28, 21.27], [-6.71, 1.78, 20.34], [-4.29, 4.85, 19.34], [-6.02, 3.33, 18.44], [-3.08, 1.74, 29.23], [-0.66, 1.74, 28.22], [-2.47, 0.2, 27.32], [-4.28, 1.75, 26.31], [-1.86, 1.75, 25.28], [-3.67, 0.21, 24.31], [-1.28, 0.21, 23.32], [-3.09, 1.75, 22.31], [-0.67, 1.76, 21.32], [-2.47, 0.18, 20.33], [-0.06, 3.29, 19.39], [-1.74, 1.72, 18.51], [-7.3, 0.2, 29.23], [-4.89, 0.2, 28.22], [-6.7, 4.82, 27.32], [-0.05, 0.21, 26.31], [-6.08, 0.21, 25.28], [-7.89, 4.82, 24.31], [-5.49, 4.82, 23.31], [-7.3, 0.21, 22.33], [-4.88, 0.22, 21.28], [-6.69, 4.81, 20.34], [-4.24, 1.72, 19.28], [-6.27, 0.32, 18.5]], "relaxed_positions_A": [[-4.22, 2.41, 6.61], [-5.63, 3.49, 7.12], [-4.22, 0.53, 7.17], [-4.22, 4.72, 7.58], [-5.63, 3.09, 8.93], [-4.22, 4.24, 9.43], [-5.63, 1.15, 9.47], [-5.63, 5.38, 9.97], [-4.22, 3.73, 11.26], [-5.63, 4.87, 11.78], [-4.22, 1.79, 11.78], [-4.22, 6.02, 12.3], [-5.63, 4.36, 13.6], [-4.21, 5.5, 14.12], [-5.63, 2.41, 14.1], [-5.62, 0.49, 14.62], [-4.18, 4.93, 15.93], [-5.55, 6.05, 16.49], [-4.19, 2.99, 16.47], [-4.18, 1.09, 17.14], [-1.41, 2.41, 6.61], [-2.81, 3.49, 7.12], [-1.41, 0.53, 7.17], [-1.41, 4.72, 7.58], [-2.81, 3.09, 8.93], [-1.41, 4.24, 9.43], [-2.82, 1.15, 9.47], [-2.81, 5.38, 9.97], [-1.41, 3.73, 11.26], [-2.82, 4.87, 11.78], [-1.41, 1.79, 11.78], [-1.41, 6.02, 12.29], [-2.8, 4.37, 13.59], [-1.39, 5.54, 14.11], [-2.82, 2.43, 14.1], [-2.82, 0.51, 14.64], [-1.36, 5.04, 15.91], [-2.81, 6.05, 16.54], [-1.42, 3.12, 16.39], [-1.48, 1.16, 16.93], [-7.04, 2.41, 6.61], [-8.44, 3.49, 7.12], [-7.04, 0.53, 7.17], [-7.04, 4.72, 7.58], [-8.45, 3.09, 8.93], [-7.04, 4.24, 9.43], [-0.0, 1.15, 9.47], [-8.45, 5.38, 9.97], [-7.04, 3.73, 11.26], [0.0, 4.87, 11.78], [-7.04, 1.79, 11.78], [-7.04, 6.02, 12.31], [-8.44, 4.37, 13.59], [-7.04, 5.51, 14.13], [-8.43, 2.43, 14.09], [-8.43, 0.51, 14.64], [-7.04, 4.99, 15.97], [-8.42, -0.01, 16.6], [-7.06, 3.03, 16.45], [-6.94, 1.07, 17.03], [-3.1, 4.82, 29.31], [-0.69, 4.82, 28.31], [-2.5, 3.28, 27.41], [-4.3, 4.82, 26.39], [-1.88, 4.82, 25.37], [-3.69, 3.28, 24.39], [-1.29, 3.28, 23.39], [-3.11, 4.82, 22.39], [-0.71, 4.79, 21.4], [-2.53, 3.31, 20.31], [-0.09, 0.14, 19.54], [-1.87, 4.85, 18.44], [-7.33, 3.28, 29.31], [-4.91, 3.28, 28.31], [-6.72, 1.74, 27.41], [-0.08, 3.28, 26.39], [-6.11, 3.28, 25.37], [-7.91, 1.74, 24.39], [-5.51, 1.75, 23.39], [-7.33, 3.28, 22.39], [-4.91, 3.28, 21.34], [-6.74, 1.78, 20.35], [-4.32, 4.86, 19.43], [-6.02, 3.34, 18.46], [-3.1, 1.74, 29.31], [-0.69, 1.74, 28.31], [-2.5, 0.2, 27.41], [-4.3, 1.74, 26.39], [-1.88, 1.74, 25.37], [-3.69, 0.2, 24.39], [-1.29, 0.2, 23.39], [-3.12, 1.74, 22.36], [-0.71, 1.76, 21.38], [-2.51, 0.18, 20.35], [-0.09, 3.29, 19.43], [-1.74, 1.69, 18.54], [-7.33, 0.2, 29.31], [-4.91, 0.2, 28.31], [-6.72, 4.82, 27.41], [-0.08, 0.2, 26.39], [-6.11, 0.2, 25.37], [-7.91, 4.82, 24.39], [-5.51, 4.82, 23.38], [-7.33, 0.21, 22.39], [-4.93, 0.22, 21.35], [-6.72, 4.8, 20.36], [-4.27, 1.7, 19.32], [-6.27, 0.3, 18.53]], "largest_force_eV_per_A": 0.045}, "run_times": ["structure search with the learned potential PET-MAD and D3 (108 atoms): 137 s on 16 vCPUs (AMD EPYC).", "r²SCAN+rVV10 relaxation of a slab in our DFT code, 3 runs (48 to 108 atoms): 57 to 349 s each on 16 vCPUs (Intel Xeon).", "r²SCAN+rVV10 single point of a slab in our DFT code, 3 runs (48 to 108 atoms): 30 to 531 s each on 16 vCPUs (AMD EPYC, Intel Xeon)."]}